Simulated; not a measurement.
{"formula": "K2SrZrTe4", "space_group": "P2/m", "property": "effective masses", "method": {"name": "r²SCAN+rVV10 without spin–orbit coupling or phonons, as the bare bands' conductivity masses, averaged over each edge's carriers at 300 K", "program": "The DFT code and BoltzTraP2 26.3.1", "known_error": "In our tests against HSE06 with spin–orbit coupling, r²SCAN's mean masses were 8% off for the electrons of 12 semiconductors and 13% off for the holes of nine, which were mostly too light."}, "notes": ["A carrier's mass is the harmonic mean over directions.", "The distance to the next band is the least at one k-point, among the states within 0.1 eV of the edge.", "Spin–orbit coupling on its heavy atoms can change the masses markedly.", "The remaining notes are on the crystal's structure and ground state.", "The ground state's two gaps alone don't show whether spin–orbit coupling has inverted the bands.", "With spin–orbit coupling a gap in r²SCAN+rVV10 is usually too narrow, unless the bands are inverted, so it needn't be nearer the real one than the gap without."], "caution": "The crystal's structure or ground state is in some doubt; see the notes after the results.", "structure": {"cell": {"a": 7.933, "b": 4.433, "c": 8.44, "beta": 106.98}, "sites": [["K", "1a", 0, 0, 0], ["K", "1e", 0.5, 0.5, 0], ["Sr", "1f", 0, 0.5, 0.5], ["Zr", "1g", 0.5, 0, 0.5], ["Te", "2m", 0.2705, 0, 0.7144], ["Te", "2n", 0.2902, 0.5, 0.2953]], "relaxed_in": "r²SCAN+rVV10", "starting_structure": "a calculated one from the Alexandria database"}, "values": {"electron_mass_mₑ": 0.56, "electron_masses_by_direction_mₑ": {"along b": 0.22, "at 2° from [101]": 1.5, "at 2° from [10−1]": 8.0}, "electron_density_of_states_mass_mₑ": 1.1, "effective_density_of_conduction_states_at_300_K_per_cm3": 2.8e+19, "conduction_bottom_at": "Γ", "distance_to_the_next_conduction_band_eV": 0.86, "hole_mass_mₑ": 0.42, "hole_masses_by_direction_mₑ": {"along b": 0.19, "along a": 0.68, "normal to the ab plane": 2.0}, "hole_density_of_states_mass_mₑ": 0.58, "effective_density_of_valence_states_at_300_K_per_cm3": 1.1e+19, "valence_top_at": "Γ", "distance_to_the_next_valence_band_eV": 0.18}, "ground_state": {"method": "r²SCAN+rVV10", "program": "dft", "energy_above_hull_meV_per_atom": 28, "magnetic_order": "none"}, "notes_on_the_results": {"notes": ["The remaining notes are on the crystal's structure and ground state.", "In r²SCAN+rVV10, a gap as narrow as this crystal's is often half the real one, or less."]}, "run_times": {"this_property": ["r²SCAN+rVV10 single point with band energies, 6 runs (8 atoms, 80 k-points): from 7 s (bands at 122 k-points) to 18 s (bands at 320 k-points) on 16 vCPUs (Intel Xeon), summing to 71 s.", "BoltzTraP2, band interpolation and Boltzmann transport (8 atoms, 3 bands, 587 irreducible k-points): 22 s on 4 vCPUs (Intel Xeon).", "Together these used 20 vCPU-minutes."]}}